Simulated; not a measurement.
{"property": "hyperfine couplings of a paramagnetic defect, as ESR and ENDOR would see them", "host": "wurtzite ZnO", "formula": "ZnO", "defect": "As on a site of O", "symbol": "As_O", "charge": 0, "spin_S": "1/2", "method": "Every coupling is calculated by DFT, and not measured, in the plane-wave PAW program VASP 6.6.1 (a patched build), with the tensors as in Szász, Hornos, Marsman and Gali (Phys. Rev. B 88, 075202). Each is under its method's name: the screened hybrid HSE06; DD-PBE0, an unscreened hybrid with a share of 1/ε∞ = 0.229 of exact exchange (with ε∞ from r²SCAN in our DFT code); the meta-GGA r²SCAN; or the GGA PBEsol. With less exact exchange a trapped carrier tends to spread further. The cell has 140 sites, on r²SCAN's lattice from our DFT code, with one mean-value k-point, a cutoff of 400 eV and the PAW files As_GW, O and Zn_GW. The starting structure and the spin came from an earlier search over sites, shapes and spins, in r²SCAN and HSE06 in our DFT code. HSE06 relaxed it at that spin, aiming at forces under 0.05 eV/Å. Each method was then made self-consistent at that one structure and spin, from HSE06's orbitals. To show the one k-point's error, which is probably smaller in the hybrids, PBEsol was also run on a 2×2×2 Monkhorst–Pack mesh. The contact term includes VASP's perturbative term for the core's polarisation at O, which VASP finds with a GGA's potential in every method. It leaves out the frozen core's polarisation at As and Zn. The calculation is scalar-relativistic, with no spin–orbit coupling, and so has no g shift and no orbital term. It has no vibrations either. Nuclear spins, moments and abundances are from EasySpin's table, after Stone (IAEA INDC(NDS)-0658 and 0650). For Zn the quadrupole moment is from Stone's later table (INDC(NDS)-0833).", "lab_check": "For nuclei other than transition-metal guests' own, the method passed its check against 73 measured couplings of 45 centres: HSE06's median error in a coupling's size was 7%, with 65 within 30%. DD-PBE0's was 7%, r²SCAN's 10% and PBEsol's 19%. HSE06's median error in 16 measured quadrupole couplings' sizes was 8%, and 58 of 71 centres had the point group of their source's model. Signs weren't checked, and many of the measured values were read from abstracts or from others' tables. Another 8 measured centres have no finished calculation.", "known_error": "In tests in HSE06 on a few centres, the largest coupling of the atom with the most spin changed by up to 7% in a cell twice as large (5 centres, in SiC, AlN, Si₃N₄ and HfO₂), by up to 3% with a higher cutoff and finer grids (9 centres), and by under 1% when relaxed further (10). In the first two of those tests, weaker couplings changed by up to 11% and 6%. All of those were at the Γ point. For five more centres in smaller cells of InGaZnO₄, In₂O₃ and ZnO, three of them at a mean-value point, the higher cutoff and finer grids changed none by over 4%. In narrower gaps the spin reaches further, and the errors are larger: for Se⁺ in Si, in PBEsol, 512 sites on a mesh changed the nearest Si's coupling by about 20%, and a weaker one by over a factor of two. Each PAW file was tested on a few small radicals or free ions, against all-electron X2C in PySCF in the same functional, with the coupling's operator by our own code. Each isotope below has VASP's error in a for the worst test with s-like spin, and for the worst with pure p or d spin, whose a comes from polarisation alone, where there was such a test. Those errors are percentages of the all-electron HSE06 value, and a positive one lies on the side away from zero. With p or d spin, much of r²SCAN's and PBEsol's difference from HSE06 in a is this error in the core's treatment, so b and the atoms' spins compare the functionals more fairly. The field gradients weren't tested in that way. Quadrupole couplings of B, Zn, Ga, Ge and In may be somewhat off. Searching 47 defects again, with three times the random moves, found a state that was over 0.1 eV lower at 5 of their 154 stable charges (3%), all in oxides.", "definitions": "Couplings are for H = S·A·I, with the state's whole spin S, and include the sign of the isotope's magnetic moment. The isotropic part a is the contact term. The axial part b is half of the dipolar principal value of largest size, so an axial tensor has a + 2b along its axis and a − b across it. At g = 2, 28.0 MHz splits a line by 1 mT. Vzz is the electric field gradient's principal value of largest size, and η is |Vxx − Vyy|/|Vzz|. In the methods other than HSE06, b and Vzz are from the principal values whose axes lie nearest to HSE06's. An atom's spin is the net spin, in electrons, of all the space that is nearer to it than to any other atom, so a vacancy's is shared among its neighbours. The parts by angular momentum are those within its PAW sphere, which misses much of a diffuse orbital and can take in some of a neighbour's. Places are in Å from the defect's middle. They and the axes are in the Cartesian frame of the primitive cell below. A small v is a vacancy.", "structure_in_HSE06": {"in_words": "One As lies on a 4-fold site of O, with 4 Zn at 2.33 to 2.35 Å.", "atoms_as_element_x_y_z_spin": ["As 0.00 0.00 0.00 0.53", "Zn 1.86 1.09 0.89 0.04", "Zn 0.07 -2.21 0.76 0.05", "Zn -1.87 1.18 0.77 0.05", "Zn -0.10 -0.05 -2.35 0.05"]}, "spin_on_all_atoms_by_element": {"HSE06": {"As": 0.53, "O": 0.26, "Zn": 0.21}, "DD-PBE0": {"As": 0.53, "O": 0.27, "Zn": 0.21}, "r²SCAN": {"As": 0.49, "O": 0.3, "Zn": 0.21}, "PBEsol": {"As": 0.44, "O": 0.33, "Zn": 0.23}, "PBEsol on the mesh": {"As": 0.44, "O": 0.34, "Zn": 0.23}}, "isotopes": {"⁷⁵As": {"I": "3/2", "γ/2π_MHz/T": 7.315, "Q_barn": 0.314, "natural_abundance_percent": 100.0, "tests_on_radicals": {"with s-like spin": {"all_electron_a_in_HSE06_MHz": 1127, "VASP's_error_percent": {"HSE06": 2, "r²SCAN": -3, "PBEsol": 3}}, "with pure p spin": {"all_electron_a_in_HSE06_MHz": -25.0, "VASP's_error_percent": {"HSE06": 43, "r²SCAN": 218, "PBEsol": -30}}, "VASP's_error_in_b_in_HSE06_percent": 1}}, "¹⁷O": {"I": "5/2", "γ/2π_MHz/T": -5.774, "Q_barn": -0.0256, "natural_abundance_percent": 0.038, "tests_on_radicals": {"with s-like spin": {"all_electron_a_in_HSE06_MHz": -275, "VASP's_error_percent": {"HSE06": 3, "r²SCAN": 15, "PBEsol": 6}}, "with pure p spin": {"all_electron_a_in_HSE06_MHz": -58.8, "VASP's_error_percent": {"HSE06": 5, "r²SCAN": 69, "PBEsol": 19}}, "VASP's_error_in_b_in_HSE06_percent": 2}}, "⁶⁷Zn": {"I": "5/2", "γ/2π_MHz/T": 2.669, "Q_barn": 0.122, "natural_abundance_percent": 4.1, "tests_on_radicals": {"with s-like spin": {"all_electron_a_in_HSE06_MHz": 577, "VASP's_error_percent": {"HSE06": -2, "r²SCAN": -1, "PBEsol": 0}}, "VASP's_error_in_b_in_HSE06_percent": 3}}}, "about_the_shells": "No symmetry was imposed on the runs. The approximate point group has those of the crystal's operations that keep the nearby atoms within 0.07 Å (0.2 Å in a flexible network, if its bonds match), and the main spins and their couplings within 15%, in HSE06 or on a mesh if one was run. Spins and tensors are averaged over it, since the supercell and its k-point often have less symmetry than the defect. Where they split like nuclei by more than that, the group found is too low. A shell is the nuclei of one element that lie about as far from the defect's middle and whose principal values match within about 5% of the largest, by symmetry or by chance. Its values are their mean, and its place, neighbours and axis are those of one of them. Only the defect's own atoms, those with the most spin and the most strongly coupled are given, and none that lies nearly as close to the defect's image in the next cell. The values are for one frozen structure, whose spin can be gathered on fewer atoms than ESR finds. A real centre that hops or tunnels between like distortions shows their average, and one on another of the host's sites may differ.", "approximate_point_group": "Cs", "shells": [{"nucleus": "⁷⁵As", "count": 1, "role": "the defect's own and the one with the most spin in HSE06", "place_Å": "0.00 0.00 0.00", "neighbours": "4 Zn at 2.33 to 2.35 Å", "spin_on_each_atom": {"HSE06": 0.533, "DD-PBE0": 0.528, "r²SCAN": 0.488, "PBEsol": 0.44, "PBEsol on the mesh": 0.435}, "spin_in_its_sphere_in_HSE06": {"s": 0.002, "p": 0.31, "d": 0.002}, "isotropic_a_MHz": {"HSE06": -70.1, "DD-PBE0": -80.9, "PBEsol": -17.5, "PBEsol on the mesh": -17.0}, "axial_b_MHz": {"HSE06": 209, "DD-PBE0": 207, "r²SCAN": 193, "PBEsol": 171, "PBEsol on the mesh": 168}, "principal_values_in_HSE06_MHz": [348, -279, -279], "axis_of_b_in_HSE06": "0.69 0.40 -0.60", "quadrupole_coupling_eQVzz/h_MHz": {"HSE06": 267, "DD-PBE0": 264, "r²SCAN": 233, "PBEsol": 209, "PBEsol on the mesh": 214}, "η_in_HSE06": 0.04}, {"nucleus": "¹⁷O", "count": 1, "place_Å": "1.60 0.94 -2.62", "from_the_nearest_atom_with_the_most_spin_Å": 3.21, "neighbours": "4 Zn at 1.97 to 1.98 Å", "spin_on_each_atom": {"HSE06": 0.061, "DD-PBE0": 0.062, "r²SCAN": 0.067, "PBEsol": 0.07, "PBEsol on the mesh": 0.065}, "spin_in_its_sphere_in_HSE06": {"s": 0.004, "p": 0.048}, "isotropic_a_MHz": {"HSE06": -29.0, "DD-PBE0": -28.6, "r²SCAN": -29.4, "PBEsol": -23.7, "PBEsol on the mesh": -23.9}, "core's_part_of_a_in_HSE06_MHz": 7.79, "axial_b_MHz": {"HSE06": -9.41, "DD-PBE0": -9.5, "r²SCAN": -10.4, "PBEsol": -10.5, "PBEsol on the mesh": -9.57}, "principal_values_in_HSE06_MHz": [-47.8, -19.6, -19.5], "axis_of_b_in_HSE06": "-0.55 -0.32 0.77", "quadrupole_coupling_eQVzz/h_MHz": {"HSE06": -0.99, "DD-PBE0": -0.98, "r²SCAN": -0.95, "PBEsol": -0.91, "PBEsol on the mesh": -0.9}, "η_in_HSE06": 0.06}, {"nucleus": "¹⁷O", "count": 2, "place_Å": "-1.66 0.98 2.71", "from_the_nearest_atom_with_the_most_spin_Å": 3.33, "neighbours": "4 Zn at 1.97 to 1.99 Å", "spin_on_each_atom": {"HSE06": 0.032, "DD-PBE0": 0.032, "r²SCAN": 0.036, "PBEsol": 0.038, "PBEsol on the mesh": 0.036}, "spin_in_its_sphere_in_HSE06": {"s": 0.002, "p": 0.026}, "isotropic_a_MHz": {"HSE06": -14.2, "DD-PBE0": -14.1, "r²SCAN": -14.9, "PBEsol": -12.0, "PBEsol on the mesh": -12.4}, "core's_part_of_a_in_HSE06_MHz": 4.35, "axial_b_MHz": {"HSE06": -5.36, "DD-PBE0": -5.42, "r²SCAN": -6.06, "PBEsol": -6.12, "PBEsol on the mesh": -5.62}, "principal_values_in_HSE06_MHz": [-24.9, -8.95, -8.77], "axis_of_b_in_HSE06": "-0.42 0.37 0.83", "quadrupole_coupling_eQVzz/h_MHz": {"HSE06": -0.75, "DD-PBE0": -0.75, "r²SCAN": -0.72, "PBEsol": -0.69, "PBEsol on the mesh": -0.7}, "η_in_HSE06": 0.85}, {"nucleus": "⁶⁷Zn", "count": 2, "place_Å": "0.07 -2.21 0.76", "from_the_nearest_atom_with_the_most_spin_Å": 2.33, "neighbours": "3 O at 1.95 to 1.97 Å and 1 As at 2.33 Å", "spin_on_each_atom": {"HSE06": 0.051, "DD-PBE0": 0.051, "r²SCAN": 0.049, "PBEsol": 0.049, "PBEsol on the mesh": 0.049}, "spin_in_its_sphere_in_HSE06": {"s": 0.004, "p": 0.013, "d": 0.015}, "isotropic_a_MHz": {"HSE06": 13.4, "DD-PBE0": 13.4, "r²SCAN": 6.98, "PBEsol": 9.57, "PBEsol on the mesh": 9.86}, "axial_b_MHz": {"HSE06": 4.69, "DD-PBE0": 4.72, "r²SCAN": 4.78, "PBEsol": 4.55, "PBEsol on the mesh": 4.53}, "principal_values_in_HSE06_MHz": [22.8, 9.13, 8.32], "axis_of_b_in_HSE06": "-0.23 0.95 -0.20", "quadrupole_coupling_eQVzz/h_MHz": {"HSE06": 11.2, "DD-PBE0": 11.2, "r²SCAN": 11.1, "PBEsol": 11.8, "PBEsol on the mesh": 11.9}, "η_in_HSE06": 0.59}, {"nucleus": "¹⁷O", "count": 2, "place_Å": "-1.64 -2.89 0.06", "from_the_nearest_atom_with_the_most_spin_Å": 3.32, "neighbours": "4 Zn at 1.96 to 1.98 Å", "spin_on_each_atom": {"HSE06": 0.029, "DD-PBE0": 0.029, "r²SCAN": 0.032, "PBEsol": 0.033, "PBEsol on the mesh": 0.034}, "spin_in_its_sphere_in_HSE06": {"s": 0.002, "p": 0.023}, "isotropic_a_MHz": {"HSE06": -12.9, "DD-PBE0": -12.8, "r²SCAN": -13.1, "PBEsol": -10.3, "PBEsol on the mesh": -11.4}, "core's_part_of_a_in_HSE06_MHz": 3.78, "axial_b_MHz": {"HSE06": -4.72, "DD-PBE0": -4.77, "r²SCAN": -5.23, "PBEsol": -5.14, "PBEsol on the mesh": -5.32}, "principal_values_in_HSE06_MHz": [-22.4, -8.31, -8.11], "axis_of_b_in_HSE06": "0.48 0.86 0.15", "quadrupole_coupling_eQVzz/h_MHz": {"HSE06": -0.96, "DD-PBE0": -0.96, "r²SCAN": -0.94, "PBEsol": -0.91, "PBEsol on the mesh": -0.88}, "η_in_HSE06": 0.67}, {"nucleus": "¹⁷O", "count": 2, "place_Å": "3.30 0.03 0.07", "from_the_nearest_atom_with_the_most_spin_Å": 3.3, "neighbours": "4 Zn at 1.96 to 1.98 Å", "spin_on_each_atom": {"HSE06": 0.026, "DD-PBE0": 0.026, "r²SCAN": 0.029, "PBEsol": 0.03, "PBEsol on the mesh": 0.031}, "spin_in_its_sphere_in_HSE06": {"s": 0.002, "p": 0.021}, "isotropic_a_MHz": {"HSE06": -10.9, "DD-PBE0": -10.8, "r²SCAN": -11.1, "PBEsol": -8.27, "PBEsol on the mesh": -9.34}, "core's_part_of_a_in_HSE06_MHz": 3.48, "axial_b_MHz": {"HSE06": -4.35, "DD-PBE0": -4.39, "r²SCAN": -4.81, "PBEsol": -4.72, "PBEsol on the mesh": -4.97}, "principal_values_in_HSE06_MHz": [-19.6, -6.67, -6.48], "axis_of_b_in_HSE06": "0.99 -0.14 0.06", "quadrupole_coupling_eQVzz/h_MHz": {"HSE06": -0.96, "DD-PBE0": -0.96, "r²SCAN": -0.93, "PBEsol": -0.9, "PBEsol on the mesh": -0.88}, "η_in_HSE06": 0.7}, {"nucleus": "⁶⁷Zn", "count": 1, "place_Å": "1.86 1.09 0.89", "from_the_nearest_atom_with_the_most_spin_Å": 2.33, "neighbours": "3 O at 1.95 to 1.97 Å and 1 As at 2.33 Å", "spin_on_each_atom": {"HSE06": 0.044, "DD-PBE0": 0.044, "r²SCAN": 0.041, "PBEsol": 0.04, "PBEsol on the mesh": 0.043}, "spin_in_its_sphere_in_HSE06": {"s": 0.003, "p": 0.012, "d": 0.013}, "isotropic_a_MHz": {"HSE06": 9.3, "DD-PBE0": 9.0, "r²SCAN": 2.07, "PBEsol": 3.29, "PBEsol on the mesh": 4.97}, "axial_b_MHz": {"HSE06": 4.3, "DD-PBE0": 4.31, "r²SCAN": 4.26, "PBEsol": 3.94, "PBEsol on the mesh": 4.19}, "principal_values_in_HSE06_MHz": [17.9, 5.43, 4.58], "axis_of_b_in_HSE06": "0.70 0.40 0.60", "quadrupole_coupling_eQVzz/h_MHz": {"HSE06": 9.69, "DD-PBE0": 9.7, "r²SCAN": 9.62, "PBEsol": 10.4, "PBEsol on the mesh": 10.4}, "η_in_HSE06": 0.5}, {"nucleus": "⁶⁷Zn", "count": 1, "place_Å": "-0.10 -0.05 -2.35", "from_the_nearest_atom_with_the_most_spin_Å": 2.35, "neighbours": "3 O at 1.96 to 1.98 Å and 1 As at 2.35 Å", "spin_on_each_atom": {"HSE06": 0.047, "DD-PBE0": 0.047, "r²SCAN": 0.047, "PBEsol": 0.049, "PBEsol on the mesh": 0.045}, "spin_in_its_sphere_in_HSE06": {"s": 0.002, "p": 0.013, "d": 0.015}, "isotropic_a_MHz": {"HSE06": 7.16, "DD-PBE0": 7.16, "r²SCAN": 1.69, "PBEsol": 5.37, "PBEsol on the mesh": 4.4}, "axial_b_MHz": {"HSE06": 4.5, "DD-PBE0": 4.55, "r²SCAN": 4.72, "PBEsol": 4.64, "PBEsol on the mesh": 4.27}, "principal_values_in_HSE06_MHz": [16.2, 3.6, 1.72], "axis_of_b_in_HSE06": "0.17 0.10 0.98", "quadrupole_coupling_eQVzz/h_MHz": {"HSE06": 13.5, "DD-PBE0": 13.5, "r²SCAN": 13.6, "PBEsol": 14.4, "PBEsol on the mesh": 13.9}, "η_in_HSE06": 0.73}], "agreement_between_methods": {"about": "Each is against HSE06. The overlap is 1 − Σ|s − s′|/Σ(|s| + |s′|) over all atoms, and is 1 where their spins are the same. The counts and the mean are over the shells above that have a principal value of 5 MHz or more in HSE06, and the mean is of the changes' sizes, in the principal value whose axis lies nearest to that of HSE06's largest. DD-PBE0 has nearly HSE06's share of exact exchange in this host, so their agreement is little test.", "DD-PBE0": {"overlap_of_the_atoms'_spins": 0.99, "shells_with_the_same_sign_of_a": "8 of 8", "same_strongest_shell": true, "mean_change_in_the_largest_principal_value_percent": 1}, "r²SCAN": {"overlap_of_the_atoms'_spins": 0.95, "shells_with_the_same_sign_of_a": "8 of 8", "same_strongest_shell": true, "mean_change_in_the_largest_principal_value_percent": 16}, "PBEsol": {"overlap_of_the_atoms'_spins": 0.9, "shells_with_the_same_sign_of_a": "8 of 8", "same_strongest_shell": true, "mean_change_in_the_largest_principal_value_percent": 12}}, "host_crystal": {"space_group": "P6_3mc", "primitive_cell_Å": ["3.2354 0.0000 0.0000", "-1.6177 2.8020 0.0000", "0.0000 0.0000 5.2115"], "supercell_matrix": [[2, 4, -1], [1, -3, -1], [-4, -3, -1]], "nearest_image_Å": 12.4}, "run_times": ["a rough start in PBEsol or PBEsol+U, an HSE06 relaxation, and the couplings in HSE06 and then in the three other methods, and in PBEsol on a mesh, in VASP (140 atoms): 7,119 s on 32 vCPUs (AMD EPYC)."]}